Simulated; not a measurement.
{"formula": "LiSrBS3", "space_group": "Pnma", "property": "Seebeck coefficient against doping and temperature", "of": {"carriers": "electrons"}, "method": {"name": "Boltzmann equation at a constant relaxation time, on r²SCAN's bands with spin–orbit coupling", "program": "The DFT code and BoltzTraP2 26.3.1", "known_error": "In our only tests with gaps over 1 eV in r²SCAN, on three oxides and TiCoSb, whose gaps reach 2.2 eV, it fell short of all 14 measured coefficients, typically by a third. Our checks add no k-points between the lines that a note describes, so a value can occasionally be off by several times what they show, above all where many bands cross near an edge, as in a supercell."}, "notes": ["Each mass is that of one parabolic band with as many electrons and the same conductivity or Seebeck coefficient.", "The values without an axis are for grains of all orientations side by side.", "While one sign of carrier conducts, the coefficient depends on how the relaxation time changes with energy, and not on its length. The second set of values has scattering in proportion to the density of states, which in doped crystals missed measurements by more, nearly always falling short, and sometimes had the wrong sign.", "The highest power factor is sought among the dopings of 10¹⁷ to 10²¹ per cm³ that give the coefficient the carriers' own sign, and leave the Fermi level within 0.5 eV of the gap.", "Doping only moves the Fermi level in the static crystal's bands, which is crude at 10²¹ per cm³. Phonon drag and polarons are left out, and whether the crystal can be so doped or so heated isn't calculated.", "The remaining notes are on the crystal's structure and ground state.", "The gap in r²SCAN is typically 20 to 30% too narrow, by our tests."], "structure": {"cell": {"a": 7.554, "b": 9.118, "c": 7.071}, "sites": [["Li", "4a", 0, 0, 0], ["Sr", "4c", 0.1422, 0.25, 0.4725], ["B", "4c", 0.2135, 0.25, 0.0385], ["S", "4c", 0.023, 0.25, 0.878], ["S", "8d", 0.1969, 0.5793, 0.6321]], "relaxed_in": "r²SCAN", "starting_structure": "a measured one from the Crystallography Open Database"}, "values": {"net_doping_per_cm3": [1e+18, 1e+19, 1e+20, 1e+21], "seebeck_coefficient_microvolt_per_K": {"300 K": [-511, -315, -140, -48], "600 K": [-615, -418, -229, -92], "900 K": [-680, -482, -288, -123]}, "seebeck_coefficient_with_scattering_by_density_of_states_microvolt_per_K": {"300 K": [-456, -261, -90, 4], "600 K": [-544, -347, -158, -17], "900 K": [-601, -403, -210, -46]}, "seebeck_coefficient_by_axis_microvolt_per_K": {"a": {"300 K": [-501, -306, -130, -48], "600 K": [-602, -404, -216, -80], "900 K": [-664, -467, -274, -108]}, "b": {"300 K": [-515, -320, -146, -57], "600 K": [-627, -429, -242, -108], "900 K": [-696, -498, -305, -138]}, "c": {"300 K": [-509, -314, -137, -21], "600 K": [-600, -402, -211, -50], "900 K": [-650, -452, -257, -80]}}, "conductivity_over_relaxation_time_1e18_per_ohm_m_s": {"300 K": [0.025, 0.25, 2.4, 17], "600 K": [0.022, 0.21, 2.1, 15], "900 K": [0.018, 0.18, 1.7, 13]}, "conductivity_over_relaxation_time_by_axis_1e18_per_ohm_m_s": {"a": {"300 K": [0.014, 0.13, 1.2, 7.4], "600 K": [0.011, 0.1, 0.98, 6.5], "900 K": [0.0081, 0.081, 0.77, 5.5]}, "b": {"300 K": [0.04, 0.4, 3.8, 31], "600 K": [0.036, 0.36, 3.5, 30], "900 K": [0.032, 0.32, 3.1, 27]}, "c": {"300 K": [0.022, 0.22, 2.1, 12], "600 K": [0.018, 0.18, 1.7, 9.6], "900 K": [0.013, 0.13, 1.2, 7.8]}}, "fermi_level_above_the_conduction_band_bottom_eV": {"300 K": [-0.09, -0.03, 0.06, 0.24], "600 K": [-0.24, -0.12, 0.01, 0.21], "900 K": [-0.42, -0.24, -0.05, 0.18]}, "conductivity_mass_in_electron_masses": {"300 K": [1.1, 1.1, 1.2, 1.7], "600 K": [1.3, 1.3, 1.4, 1.8], "900 K": [1.6, 1.6, 1.6, 2.1]}, "seebeck_mass_in_electron_masses": {"300 K": [1.1, 1.2, 1.2, 1.6], "600 K": [1.3, 1.3, 1.3, 1.6], "900 K": [1.4, 1.4, 1.4, 1.6]}, "highest_power_factor_over_relaxation_time_1e10_W_per_m_K2_s": {"300 K": 4.7, "600 K": 14, "900 K": 21}, "doping_at_that_power_factor_per_cm3": {"300 K": 1e+20, "600 K": 5e+20, "900 K": 6e+20}, "seebeck_coefficient_at_that_power_factor_microvolt_per_K": {"300 K": -129, "600 K": -126, "900 K": -157}, "gap_of_these_bands_eV": 2.76}, "ground_state": {"method": "r²SCAN", "program": "dft", "energy_above_hull_meV_per_atom": 0, "magnetic_order": "none"}, "notes_on_the_results": {"notes": ["The bands have a gap of 2.76 eV, against a gap of 2.76 eV without spin–orbit coupling.", "Within 0.3 eV of their bottom, the conduction bands have minima at Γ (one valley) and at the zone-boundary point k = (0, 0, 0.5) (one valley, 0.28 eV higher). Here k is in the reciprocal axes of the conventional cell. Valleys with a barrier of under 15 meV between them count as one. Where two bands cross, the interpolation can make the crossing look like a valley.", "The sums count the calculated bands' states within 1.2 eV of the band edges, with BoltzTraP2's limit on the Fermi function's argument (fd._FD_XMAX) set to 60. For the second set, our script finds the mean squared velocity at each energy in bins of 0.005 meV, on up to eight randomly shifted k-meshes.", "BoltzTraP2 interpolated the bands from 441 k-points that symmetry leaves distinct, and misses further points near the edges by about 1 meV. The crystal's lattice planes lie up to 9.1 Å apart, so each k-point near a band edge was put on a line of 16 across the zone, at right angles to those planes. As a check, the sums were repeated with lines of half as many, and with a Fourier series that is smoother from one line to the next, each time with other random shifts. That changes the given tables of Seebeck coefficients and conductivities by 4% or less, with a coefficient's size taken as at least 86 μV/K and at most 500."]}, "run_times": {"this_property": ["r²SCAN+SOC single point with band energies, 2 runs (24 atoms, 24 k-points): 29 s (bands at 24 k-points) and 42 s (bands at 76 k-points) on 16 vCPUs.", "r²SCAN+SOC single point with band energies, 2 runs (24 atoms, 24 k-points): 3.5 min (bands at 188 k-points) and 5.2 min (bands at 187 k-points) on 16 vCPUs (Intel Xeon).", "BoltzTraP2, band interpolation and Boltzmann transport, 3 runs (24 atoms, 16 bands): from 11 s (245 irreducible k-points) to 15 s (441 irreducible k-points) on 4 vCPUs (AMD EPYC), summing to 38 s.", "BoltzTraP2, band interpolation and search for valleys (24 atoms, 16 bands, 72 irreducible k-points): 2 s on 4 vCPUs (Intel Xeon).", "Together these used 2.7 vCPU-hours."]}}